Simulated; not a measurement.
{"formula": "Ca3Te2", "space_group": "R-3m", "property": "plasma frequency and Fermi velocity", "method": {"name": "r²SCAN+rVV10", "program": "The DFT code and BoltzTraP2 26.3.1", "known_error": "In our tests on 28 metals, its plasma frequencies missed the measured ones by 13% in the median and were mostly too high, most of all in the magnets Fe and FeSn, at 1.7 and 2.6 times the measured."}, "notes": ["BoltzTraP2 interpolated the bands from 2740 irreducible k-points. The sums over the Fermi surface are at 300 K, without spin–orbit coupling. The plasma frequency is Drude's, unscreened. All electrons are taken to have one mean free path λ, which isn't calculated. Correlations that make electrons heavier are left out."], "structure": {"cell": {"a": 4.385, "c": 32.318}, "sites": [["Ca", "3a", 0, 0, 0], ["Ca", "6c", 0, 0, 0.2171], ["Te", "6c", 0, 0, 0.3913]], "relaxed_in": "r²SCAN+rVV10", "starting_structure": "a calculated one from the Alexandria database"}, "values": {"plasma_frequency_eV": 1.76, "rms_fermi_velocity_1e5_m_per_s": 4.06, "resistivity_times_mean_free_path_1e-16_ohm_m2": 69.3, "lowest_plasma_frequency_eV": 0.56, "highest_plasma_frequency_eV": 2.11, "resistivity_times_mean_free_path_along_best_axis_1e-16_ohm_m2": 47.8, "resistivity_times_mean_free_path_along_worst_axis_1e-16_ohm_m2": 699}, "ground_state": {"method": "r²SCAN+rVV10", "program": "dft", "energy_above_hull_meV_per_atom": 101, "magnetic_order": "none"}, "notes_on_the_results": {"notes": ["The plasma frequency is 2.11 eV in the ab plane and 0.56 along c, with a root mean square of 1.76. On their own k-mesh, these sums have 0.26 states per eV and atom at the Fermi level.", "The resistivity times λ is 47.8 × 10⁻¹⁶ Ω m² in the ab plane and 699 along c, with a harmonic mean of 69.3."]}, "run_times": {"this_property": ["r²SCAN+rVV10 single point with band energies (5 atoms, 338 k-points, bands at 60 k-points): 23 s on 4 vCPUs (Intel Xeon).", "r²SCAN+rVV10 single point with band energies, 8 runs (5 atoms, 338 k-points): from 7 s (bands at 320 k-points) to 28 s (bands at 1,008 k-points) on 16 vCPUs, summing to 1.9 min.", "BoltzTraP2, band interpolation and Boltzmann transport, 5 runs (5 atoms, 3 bands): from 3 s (60 irreducible k-points) to 58 s (2,740 irreducible k-points) on 4 vCPUs (AMD EPYC), summing to 75 s.", "Together these used 37 vCPU-minutes."]}}